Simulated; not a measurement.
{"formula": "Mo2C", "space_group": "Pbcn", "property": "relaxed structure and ground state", "method": {"name": "PBE+D3", "program": "dft", "in_general": "The crystal is relaxed with density functional theory in a plane-wave PAW code, using PBE+D3, with spin. That is PBE, a GGA functional, with the D3(BJ) correction for dispersion forces. DFT starts from a learned potential's guess (PET-MAD or PET-OMat) where that lies near the starting structure, and from the starting structure too where the guess goes far. A few collinear magnetic orders are tried wherever a moment survives, and the relaxation keeps the starting symmetry unless such an order lowers it. All this is at 0 K, for perfectly ordered crystals, without zero-point energy, spin–orbit coupling or a Hubbard U."}, "values": {"volume_Å3_per_atom": 12.22, "density_g_per_cm3": 9.24, "formation_energy_eV_per_atom": -0.152, "band_gap_eV": 0.0, "magnetic_order": "none"}, "structure": {"cell": {"a": 4.707, "b": 6.011, "c": 5.18}, "sites": [["Mo", "8d", 0.245, 0.1221, 0.0798], ["C", "4c", 0, 0.3773, 0.25]], "relaxed_in": "PBE+D3", "starting_structure": "a calculated one from the Materials Project", "before_relaxation": {"space_group": "Pbcn", "cell": {"a": 4.729, "b": 6.053, "c": 5.21}, "sites": [["Mo", "8d", 0.2455, 0.122, 0.0795], ["C", "4c", 0, 0.3775, 0.25]]}}, "notes_on_the_results": {"notes": ["Relaxed Mo₂C: space group Pbcn, 12 atoms in the primitive cell, 12.22 Å³ per atom, 9.24 g/cm³", "Neighbours: Mo has 3 C (2 at 2.09 and 1 at 2.11 Å) and 12 Mo at 2.86 to 3.01 Å. C has 6 Mo (4 at 2.09 and 2 at 2.11 Å) [CMo₆ octahedron].", "Formation energy: −0.152 eV per atom, from bcc Mo (space group Im-3m) and graphite (space group P6_3/mmc).", "Magnetism: no moments. No lower state came from starting with parallel spins.", "Band gap (PBE+D3): none, so it is a metal. The density of states at the Fermi level, averaged over about 0.1 eV, is 0.54 per eV per atom."]}, "run_times": {"this_calculation": ["PBE+D3 single point, 5 runs (12 atoms): from 7 s (240 k-points, light settings) to 13 s (588 k-points) on 4 vCPUs (AMD EPYC), summing to 49 s.", "PBE+D3 relaxation, 2 runs (12 atoms): 5 s (252 k-points, 6 steps) and 8 s (588 k-points, 4 steps) on 16 vCPUs (AMD EPYC).", "PBE+D3 single point with band energies (12 atoms, 300 k-points, bands at 270 k-points): 7 s on 16 vCPUs (AMD EPYC).", "s-dftd3, D3 dispersion energies at several volumes (12 atoms): 1 s on 4 vCPUs (Intel Xeon).", "Together these used 8.7 vCPU-minutes."]}}